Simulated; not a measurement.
{"formula": "Sc8GeP3Se4", "space_group": "R-3m", "property": "Bader charges", "method": {"name": "r²SCAN, with Bader's analysis of the density", "program": "our DFT code", "known_error": "In our tests on over 100 crystals, our DFT code's and VASP's mean charges of an element differed by 0.01 e in the median, and by about 0.3 e at most, in perchlorates, where our DFT code's match a calculation with all the electrons."}, "notes": ["A Bader charge is not an oxidation state: in a salt it's usually smaller, and in an alloy it also counts how the atoms share the space.", "Our own script averages the atoms' charges, and gives any maximum of the density on a bond between two like atoms of a non-metal or metalloid to those atoms.", "Electrons between the atoms, as in an electride, count as an atom's unless the density has a maximum there."], "structure": {"cell": {"a": 7.63, "c": 18.947}, "sites": [["Sc", "6c", 0, 0, 0.2579], ["Sc", "18h", 0.1655, 0.8345, 0.5899], ["Ge", "3a", 0, 0, 0], ["P", "9e", 0.5, 0, 0], ["Se", "3b", 0, 0, 0.5], ["Se", "9d", 0.5, 0, 0.5]], "relaxed_in": "r²SCAN", "starting_structure": "a calculated one from the Alexandria database"}, "values": {"mean_charges_e": {"Sc": 1.66, "Ge": -1.89, "P": -1.9, "Se": -1.42}, "mean_basin_volumes_Å3": {"Sc": 11.1, "Ge": 29.2, "P": 27.8, "Se": 29.3}}, "ground_state": {"method": "r²SCAN", "program": "our DFT code", "energy_above_hull_meV_per_atom": 6, "magnetic_order": "none"}, "run_times": {"this_property": ["Our DFT code, r²SCAN single point with Bader charges (16 atoms, 9×9×9 k-mesh): 21 s on 16 vCPUs (AMD EPYC)."]}}